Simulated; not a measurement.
{"formula": "Mo2CoRh", "space_group": "Pmmm", "property": "altermagnetism and spin splitting", "method": {"name": "r²SCAN", "program": "dft", "known_error": "Its classing of a given order agreed with a second analysis for all 137 antiferromagnets in our tests, so it is as sure as the calculated order and structure."}, "notes": ["The remaining notes are on the crystal's structure and ground state.", "r²SCAN puts the magnetic metals Cr, Fe and Co too low in energy beside many of their compounds, so one that has been made can seem unstable, most of all where that element is among its competing phases.", "r²SCAN can give a metal moments that are too large, or that the real one lacks, and can choose the wrong order."], "values": {"is_altermagnet": false, "largest_spin_moment_within_a_sphere_μB": 1.41}, "structure": {"cell": {"a": 2.711, "b": 3.789, "c": 5.385}, "sites": [["Mo", "2q", 0, 0, 0.2393], ["Co", "1f", 0.5, 0.5, 0], ["Rh", "1h", 0.5, 0.5, 0.5]], "relaxed_in": "r²SCAN", "starting_structure": "a calculated one from the Alexandria database"}, "ground_state": {"method": "r²SCAN", "program": "dft", "energy_above_hull_meV_per_atom": 81, "magnetic_order": "antiferromagnetic"}, "notes_on_the_results": {"notes": ["In the calculated order, spins are parallel out to 2.71 Å, and opposed in all of the Co–Co pairs at 3.79 Å and in all at 4.66 Å. The real crystal's pattern can be another.", "It isn't an altermagnet, since a translation takes one spin's atoms to the other's, which makes the two spins' bands the same at every k-point. None of the orders that were searched is one."]}}